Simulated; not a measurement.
{"formula": "IrPd2Ga2", "space_group": "Cmmm", "property": "plasma frequency and Fermi velocity", "method": {"name": "r²SCAN", "program": "The DFT code and BoltzTraP2 26.3.1", "known_error": "In our tests on 28 metals, its plasma frequencies missed the measured ones by 13% in the median and were mostly too high, most of all in the magnets Fe and FeSn, at 1.7 and 2.6 times the measured."}, "notes": ["BoltzTraP2 interpolated the bands from 468 irreducible k-points. The sums over the Fermi surface are at 300 K, without spin–orbit coupling. The plasma frequency is Drude's, unscreened. All electrons are taken to have one mean free path λ, which isn't calculated. Correlations that make electrons heavier are left out."], "structure": {"cell": {"a": 2.966, "b": 16.825, "c": 2.953}, "sites": [["Ir", "2a", 0, 0, 0], ["Pd", "4i", 0, 0.1803, 0], ["Ga", "4j", 0, 0.4058, 0.5]], "relaxed_in": "r²SCAN", "starting_structure": "a calculated one from the Alexandria database"}, "values": {"plasma_frequency_eV": 5.29, "rms_fermi_velocity_1e5_m_per_s": 9.99, "resistivity_times_mean_free_path_1e-16_ohm_m2": 18.0, "lowest_plasma_frequency_eV": 4.75, "highest_plasma_frequency_eV": 5.71, "resistivity_times_mean_free_path_along_best_axis_1e-16_ohm_m2": 14.8, "resistivity_times_mean_free_path_along_worst_axis_1e-16_ohm_m2": 24.1}, "ground_state": {"method": "r²SCAN", "program": "dft", "energy_above_hull_meV_per_atom": 83, "magnetic_order": "none"}, "notes_on_the_results": {"notes": ["The plasma frequency is 5.71 eV along a, 5.36 along c and 4.75 along b, with a root mean square of 5.29. On their own k-mesh, these sums have 0.16 states per eV and atom at the Fermi level.", "The resistivity times λ is 14.8 × 10⁻¹⁶ Ω m² along a, 17.2 along c and 24.1 along b, with a harmonic mean of 18.0."]}, "run_times": {"this_property": ["r²SCAN single point with band energies, 3 runs (5 atoms, 630 k-points): from 21 s (bands at 192 k-points) to 34 s (bands at 320 k-points) on 4 vCPUs (Intel Xeon), summing to 80 s.", "BoltzTraP2, band interpolation and Boltzmann transport, 2 runs (5 atoms, 4 bands): 10 s (192 irreducible k-points) and 10 s (468 irreducible k-points) on 4 vCPUs (AMD EPYC).", "Together these used 6.7 vCPU-minutes."]}}